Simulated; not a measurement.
{"formula": "Sn2GeF8", "space_group": "C2/m", "property": "band gap", "method": {"name": "HSE06, without phonons or spin–orbit coupling, but for the values that name the coupling", "program": "dft", "known_error": "In our tests on ten ionic halides to which it gave 4 to 6 eV, HSE06 was 1.1 to 2.6 eV narrower than the measured band gap."}, "notes": ["HSE06's band edges were sought on its k-mesh, at points where the ground state's bands lie at or near their edges, and where its own levels pointed to a narrower gap. So a place that symmetry doesn't fix is usually taken from those bands, and is only rough.", "The change that spin–orbit coupling makes to the gap is from HSE06 made self-consistent with it.", "Coordinates of k are in the reciprocal axes of the conventional cell."], "values": {"band_gap_eV": 4.91, "gap_type": "indirect", "valence_top_at": "near k = (0.28, 0.43, −0.29)", "conduction_bottom_at": "near k = (0, 0.58, 0)", "least_direct_gap_eV": 5.03, "least_direct_gap_at": "near k = (0.02, 0.53, −0.01)", "band_gap_with_spin_orbit_eV": 4.9, "least_direct_gap_with_spin_orbit_eV": 5.01}, "structure": {"cell": {"a": 9.406, "b": 7.13, "c": 5.32, "beta": 105.67}, "sites": [["Sn", "4i", 0.355, 0, 0.7097], ["Ge", "2a", 0, 0, 0], ["F", "4i", 0.1148, 0, 0.7795], ["F", "4i", 0.3999, 0, 0.1167], ["F", "8j", 0.1152, 0.1785, 0.1966]], "relaxed_in": "r²SCAN+rVV10", "starting_structure": "a calculated one from the Alexandria database"}, "ground_state": {"method": "r²SCAN+rVV10", "program": "dft", "energy_above_hull_meV_per_atom": 24, "band_gap_eV": 4.14, "band_gap_with_spin_orbit_eV": 4.13, "magnetic_order": "none"}, "run_times": {"this_property": ["HSE06 single point with band energies, 2 runs (11 atoms): 13 s (30 k-points, bands at 3 k-points) and 18 s (36 k-points, bands at 9 k-points) on 16 vCPUs (AMD EPYC).", "HSE06+SOC single point with band energies (11 atoms, 30 k-points, bands at 3 k-points): 65 s on 16 vCPUs (AMD EPYC).", "Together these used 26 vCPU-minutes."]}}